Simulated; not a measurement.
{"formula": "MnNi5Zn4", "space_group": "P4/mmm", "property": "electric field gradients and quadrupole couplings", "method": {"name": "r²SCAN", "program": "our DFT code", "known_error": "In our tests on 74 crystals, none a known magnet or with a U, 83 quadrupole couplings lay typically 10% from the measured ones, but small ones can be far off, and in four salts with nearly degenerate d orbitals Fe's Mössbauer splittings were mostly 1.6 to 3 times too large."}, "notes": ["The gradients are for atoms at rest. Vzz is the tensor's principal value of largest size. A coupling is the size of eQVzz/h, for the isotope's tabulated quadrupole moment Q (Stone, IAEA, INDC(NDS)-0833, 2021). A site's number counts its element's sites in the structure's order.", "The gradients are those of the magnetic state, whose order, uneven filling of the orbitals or slight distortion can give a site a gradient or an asymmetry that the structure's symmetry forbids. Where it makes a site's atoms differ, the largest is given. An NQR line leaves out the hyperfine field of that order, which would split it.", "The remaining notes are on the crystal's structure and ground state.", "r²SCAN can give a metal moments that are too large, or that the real one lacks, and can choose the wrong order."], "caution": "Some of these results are doubtful; see the notes after them.", "structure": {"cell": {"a": 2.874, "c": 14.209}, "sites": [["Mn", "1a", 0, 0, 0], ["Ni", "1d", 0.5, 0.5, 0.5], ["Ni", "2h", 0.5, 0.5, 0.1019], ["Ni", "2h", 0.5, 0.5, 0.3022], ["Zn", "2g", 0, 0, 0.2025], ["Zn", "2g", 0, 0, 0.401]], "relaxed_in": "r²SCAN", "starting_structure": "a calculated one from the Alexandria database"}, "values": {"sites": {"Mn": {"Vzz_1e21_V_per_m2": 1.28, "asymmetry": 0.0, "Vzz_axis": "along c", "isotope": "55Mn", "quadrupole_coupling_size_MHz": 10.2, "highest_NQR_line_MHz": 3.06}, "Ni1": {"Vzz_1e21_V_per_m2": -0.39, "asymmetry": 0.0, "isotope": "61Ni", "quadrupole_coupling_size_MHz": 1.54, "highest_NQR_line_MHz": 0.772}, "Ni2": {"Vzz_1e21_V_per_m2": -1.45, "asymmetry": 0.0, "isotope": "61Ni", "quadrupole_coupling_size_MHz": 5.69, "highest_NQR_line_MHz": 2.85}, "Ni3": {"Vzz_1e21_V_per_m2": -0.25, "asymmetry": 0.0, "isotope": "61Ni", "quadrupole_coupling_size_MHz": 0.96, "highest_NQR_line_MHz": 0.48}, "Zn1": {"Vzz_1e21_V_per_m2": -0.56, "asymmetry": 0.0, "isotope": "67Zn", "quadrupole_coupling_size_MHz": 1.65, "highest_NQR_line_MHz": 0.495}, "Zn2": {"Vzz_1e21_V_per_m2": 0.12, "asymmetry": 0.0, "isotope": "67Zn", "quadrupole_coupling_size_MHz": 0.361, "highest_NQR_line_MHz": 0.108}}}, "ground_state": {"method": "r²SCAN", "program": "our DFT code", "energy_above_hull_meV_per_atom": 16, "magnetic_order": "ferromagnetic", "kind_of_order_is_decided_in_this_method": false}, "notes_on_the_results": {"notes": ["By Löwdin's projections, Mn's d orbitals hold 5.68 electrons, and dxy + dx²−y² − (dxz + dyz)/2 − dz² is +0.03, with z along the axis of Vzz. These counts move charge from anions to cations, so they compare only between sites with like neighbours, and to about 0.03 electron. A positive imbalance makes Vzz more positive, but uneven p orbitals, which aren't counted, often outweigh it.", "The gradient at Ni1, Ni2 and Ni3 is less sure than the known error says. In our repeats of gradients over 0.3 × 10²¹ V/m² that passed our other checks, our DFT code's and VASP's sizes differed by over a quarter at 17 of 48 sites of Ni and 12 of 44 of Ir, against 4% of all others.", "At Ni1, Ni2, Ni3, Zn1 and Zn2, a coarser mesh of k-points may change the gradient by up to a quarter, or by 0.04 × 10²¹ V/m² where it is small.", "The remaining notes are on the crystal's structure and ground state.", "The magnetic order is undecided, since the lowest states are too close to rank with confidence."]}, "run_times": {"this_property": ["Our DFT code, r²SCAN single point with electric field gradients, 2 runs (10 atoms, spin-polarised): 47 s (1,536 k-points) and 2.3 min (3,136 k-points) on 16 vCPUs (AMD EPYC).", "Our DFT code, r²SCAN single point (10 atoms, 784 k-points, spin-polarised): 2.9 min on 4 vCPUs (AMD EPYC).", "Together these used 62 vCPU-minutes."]}}